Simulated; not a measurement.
{"formula": "BaPuCl5", "space_group": "C2/c", "property": "electric field gradients and quadrupole couplings", "method": {"name": "r²SCAN+U (U = 1 eV on Pu)", "program": "dft", "known_error": "In our tests on 74 crystals, none a known magnet or with a U, 83 quadrupole couplings lay typically 10% from the measured ones, but small ones can be far off, and in four salts with nearly degenerate d orbitals Fe's Mössbauer splittings were mostly 1.6 to 3 times too large."}, "notes": ["The gradients are for atoms at rest. Vzz is the tensor's principal value of largest size. A coupling is the size of eQVzz/h, for the isotope's tabulated quadrupole moment Q (Stone, IAEA, INDC(NDS)-0833, 2021). A site's number counts its element's sites in the structure's order.", "Spin–orbit coupling is left out, which can move the gradients at and beside Pu. In our tests it moved some heavy elements' by next to nothing, and Bi's in Bi₂Se₃ by over half.", "The gradients are those of the magnetic state, whose order, uneven filling of the orbitals or slight distortion can give a site a gradient or an asymmetry that the structure's symmetry forbids. Where it makes a site's atoms differ, the largest is given. An NQR line leaves out the hyperfine field of that order, which would split it.", "The remaining notes are on the crystal's structure and ground state.", "With spin–orbit coupling a gap in r²SCAN+U is usually too narrow, so it needn't be nearer the real one than the gap without.", "r²SCAN+U can choose the wrong magnetic order, or give one to a crystal that really has none."], "caution": "Some of these results are doubtful; see the notes after them.", "structure": {"cell": {"a": 12.506, "b": 8.861, "c": 10.587, "beta": 114.99}, "sites": [["Ba", "4e", 0, 0.4523, 0.25], ["Pu", "4a", 0, 0, 0], ["Cl", "4e", 0, 0.0926, 0.25], ["Cl", "8f", 0.0246, 0.3048, 0.9782], ["Cl", "8f", 0.2335, 0.0409, 0.6248]], "relaxed_in": "r²SCAN+U (U = 1 eV on Pu)", "starting_structure": "a calculated one from the Alexandria database"}, "values": {"sites": {"Ba": {"Vzz_1e21_V_per_m2": -4.91, "asymmetry": 0.46, "isotope": "137Ba", "quadrupole_coupling_size_MHz": 28.0, "highest_NQR_line_MHz": 14.5}, "Pu": {"Vzz_1e21_V_per_m2": null}, "Cl1": {"Vzz_1e21_V_per_m2": -4.93, "asymmetry": 0.86, "Vzz_axis": "at 89° to its shortest bond (to Pu)", "isotope": "35Cl", "quadrupole_coupling_size_MHz": 9.75, "highest_NQR_line_MHz": 5.45}, "Cl2": {"Vzz_1e21_V_per_m2": -4.65, "asymmetry": 0.64, "Vzz_axis": "at 87° to its shortest bond (to Pu)", "isotope": "35Cl", "quadrupole_coupling_size_MHz": 9.19, "highest_NQR_line_MHz": 4.9}, "Cl3": {"Vzz_1e21_V_per_m2": 5.64, "asymmetry": 0.07, "Vzz_axis": "towards a neighbouring Pu", "isotope": "35Cl", "quadrupole_coupling_size_MHz": 11.1, "highest_NQR_line_MHz": 5.57}}}, "ground_state": {"method": "r²SCAN+U", "program": "dft", "energy_above_hull_meV_per_atom": 86, "magnetic_order": "ferromagnetic", "kind_of_order_is_decided_in_this_method": false}, "notes_on_the_results": {"notes": ["In 10²¹ V/m², Vzz comes out as +28.4 (asymmetry 0.56) at Pu. That isn't given as a value, since the f shell may be partly filled, and this calculation can't be relied on for which of its orbitals are filled.", "By Löwdin's projections, Cl1's p orbital along the axis of Vzz holds 1.85 electrons, and the two across it 1.77 each on average; Cl2's p orbital along the axis of Vzz holds 1.88 electrons, and the two across it 1.79 each on average; Cl3's p orbital along the axis of Vzz holds 1.74 electrons, and the two across it 1.86 each on average. These counts move charge from anions to cations, so they compare only between sites with like neighbours, and to about 0.03 electron. In our tests an imbalance of under 0.2 electron followed the gradient poorly.", "Where the asymmetry is near 1, Vzz's sign and axis say little.", "The remaining notes are on the crystal's structure and ground state.", "The ground state's moments on plutonium are the spins alone, without the orbital moments that spin–orbit coupling brings. The real moments on plutonium, and their order, may be quite different, or they may vanish.", "The magnetic order is undecided, since the lowest states are too close to rank with confidence.", "The electrons with a U may settle in several states, and this is the lowest that a search found in this cell."]}, "run_times": {"this_property": ["r²SCAN+U single point with electric field gradients (14 atoms, 96 k-points, spin-polarised): 90 s on 16 vCPUs (Intel Xeon).", "r²SCAN+U single point (14 atoms, 96 k-points, spin-polarised): 1.9 min on 16 vCPUs (Intel Xeon).", "Together these used 54 vCPU-minutes."]}}